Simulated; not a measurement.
{"formula": "CaAl2", "space_group": "Imma", "property": "optical response and colour of a metal", "method": {"name": "r²SCAN", "program": "dft", "known_error": "In our tests on 21 metals, its reflectance near 633 nm missed the measured one by 4 percentage points in the median, but by 19 to 28 in copper, TiN and AuAl₂, and in an earlier test by 38 in VN."}, "notes": ["The spectrum is that of independent particles, without local fields or spin–orbit coupling. The free electrons' damping isn't calculated, but taken as 0.1 eV. The transitions between bands are smeared by 0.1 eV, and their lifetimes, which would smooth peaks and dips, are left out.", "A reflectance is a flat surface's at normal incidence, and the colour is that of its mirror reflection in daylight. They and ε are means over polarisations. The film is free-standing and has that mean ε, and the sunlight is AM1.5G. The sphere is far smaller than the wavelength, and a value for a range is a mean over photon energy.", "The lowest plasmon is taken as the first energy at which ε₁ rises through zero with an ε₂ under 2, or under 5 if that zero is sharp. The strongest peak of energy loss can lie far higher. Over 8 eV ε₁ often grazes zero, so the plasmon can be many eV wide, and another zero could have counted. Its energy hasn't been tested against measurement."], "values": {"unscreened_plasma_energy_of_free_electrons_eV": 3.4, "least_unscreened_plasma_energy_over_polarisations_eV": 2.55, "polarisation_of_plasmon_and_onset": "along a", "lowest_plasmon_eV": 12.82, "interband_onset_eV": null, "reflectance_percent": {"450 nm": 63, "550 nm": 62, "633 nm": 57, "650 nm": 57}, "permittivity_at_633_nm": {"ε1": 6.4, "ε2": 31}, "interband_ε2": {"0.5 eV": 28, "0.75 eV": 33, "1 eV": 26, "1.25 eV": 27, "1.5 eV": 24, "2 eV": 31, "3 eV": 17, "5 eV": 3.9}, "colour_CIELAB": {"L*": 82, "a*": -2, "b*": -1, "C*": 3}, "sunlight_absorbed_by_an_opaque_piece_percent": 42, "daylight_through_a_10_nm_film_percent": 14, "width_of_hyperbolic_range_eV": 0.0, "absorption_of_a_small_sphere_in_water_um2_per_um3": {"400 to 700 nm": 11, "700 to 1350 nm": 4.4}, "mean_interband_ε2_from_800_to_2500_nm": 28}, "structure": {"cell": {"a": 4.626, "b": 7.455, "c": 7.868}, "sites": [["Ca", "4e", 0, 0.25, 0.0444], ["Al", "8h", 0, 0.0598, 0.6618]], "relaxed_in": "r²SCAN", "starting_structure": "a calculated one from the Alexandria database"}, "ground_state": {"method": "r²SCAN", "program": "dft", "energy_above_hull_meV_per_atom": 32, "magnetic_order": "none"}, "notes_on_the_results": {"notes": ["The free electrons' plasma energy is 3.40 eV (3.9 along a, 2.5 along b and 3.5 along c). The plasmon is given for light polarised along a, where the crystal conducts best. That polarisation's ε₁ first rises through zero at 1.00 eV, but with an ε₂ of 28 that is too damped to count as a plasmon. The lowest zero that is sharp, or has little loss, is the plasmon at 12.82 eV.", "Up to 8 eV, the mean ε₂ of the transitions between bands has local peaks of 33 at 0.8 eV and 32 at 2.1 eV. For light polarised along a, the ε₂ of the transitions between bands is already over 1 at 0.3 eV, the lowest energy that is looked at, so no onset is given. A clear window, in which it stays under 1 just above the plasmon, is looked for only where the plasmon lies under 5 eV.", "At 633 nm, depending on the polarisation, it reflects 54% along a, 56% along b and 63% along c, a contrast of 9 points.", "The absorption of a small sphere of it in water has no strong, clear peak between 0.5 and 5 eV, but rises to 130 μm² per μm³ by 5 eV. The sphere's plasmon needs ε₁ near −3.5 and a small ε₂.", "From 0.37 eV to 1.00 eV, ε₁ is negative for one polarisation and positive for another, and that is the widest of several such stretches. But to count as hyperbolic it has to be larger in size than ε₂ in both, and no such range is 0.05 eV wide. Within that stretch it comes nearest at 0.46 eV, where ε is −45 + 50i along a, 17 + 19i along b and −16 + 50i along c.", "The remaining notes are on the crystal's structure and ground state.", "The crystal lies 32 meV per atom above another structure of this formula, a measured one (COD 1010450) in space group Fd-3m."]}, "run_times": {"this_property": ["r²SCAN single point with independent-particle optics (6 atoms, 500 k-points, 250-point k-mesh for the optics, 66 bands, k·p interpolation between the k-points): 68 s on 4 vCPUs (Intel Xeon)."]}}